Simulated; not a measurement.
{"formula": "Cu5Co19O32", "space_group": "Cm", "property": "effective masses", "method": {"name": "r²SCAN+U without spin–orbit coupling or phonons, as the bare bands' conductivity masses, averaged over each edge's carriers at 300 K", "program": "The DFT code and BoltzTraP2 26.3.1"}, "notes": ["A carrier's mass is the harmonic mean over directions.", "The distance to the next band is the least at one k-point, among the states within 0.1 eV of the edge.", "The moments are held in their order, which a real crystal may have lost at 300 K. Another order, even of nearly the same energy, can halve or double a heavy mass.", "Values are capped at 50 mₑ. A heavier mass is only rough, and the interpolation's noise can make it far too light.", "The calculated cell is nearly 4 copies of a smaller one. That folds the bands, so the next band can be the same one, brought from another wavevector.", "These masses can depend strongly on the U, and with the same U two codes differed by a quarter in one of our tests. Real carriers in such a crystal may hop as small polarons, which are left out.", "The remaining notes are on the crystal's structure and ground state.", "r²SCAN binds monovalent Cu in oxides too weakly against divalent Cu and the metal, by about 0.1 eV for each Cu atom in our test against measurement. So it makes Cu₂O unstable against CuO and Cu, though the real one is stable.", "r²SCAN+U can choose the wrong magnetic order, or give one to a crystal that really has none.", "With a U, an order of the d orbitals can distort a crystal far more than it really does."], "caution": "Some of these results are doubtful; see the notes after them.", "structure": {"cell": {"a": 9.651, "b": 5.812, "c": 19.082, "beta": 103.06}, "sites": [["Cu", "2a", 0, 0, 0], ["Cu", "2a", 0.0611, 0, 0.1873], ["Cu", "2a", 0.3258, 0, 0.9399], ["Cu", "2a", 0.5075, 0, 0.5014], ["Cu", "2a", 0.5697, 0, 0.6877], ["Co", "2a", 0.0399, 0, 0.5952], ["Co", "2a", 0.1635, 0, 0.4697], ["Co", "2a", 0.262, 0, 0.7518], ["Co", "2a", 0.2852, 0, 0.3447], ["Co", "2a", 0.407, 0, 0.2197], ["Co", "2a", 0.5307, 0, 0.0935], ["Co", "2a", 0.6629, 0, 0.9699], ["Co", "2a", 0.7519, 0, 0.2503], ["Co", "2a", 0.7943, 0, 0.8463], ["Co", "2a", 0.8183, 0, 0.4392], ["Co", "2a", 0.9163, 0, 0.7207], ["Co", "4b", 0.0352, 0.2499, 0.3447], ["Co", "4b", 0.0442, 0.2495, 0.8453], ["Co", "4b", 0.2809, 0.2495, 0.0945], ["Co", "4b", 0.2898, 0.25, 0.5953], ["O", "2a", 0.0896, 0, 0.2917], ["O", "2a", 0.0921, 0, 0.7895], ["O", "2a", 0.2292, 0, 0.1485], ["O", "2a", 0.2314, 0, 0.6473], ["O", "2a", 0.3364, 0, 0.042], ["O", "2a", 0.3409, 0, 0.5411], ["O", "2a", 0.4809, 0, 0.3977], ["O", "2a", 0.4896, 0, 0.8983], ["O", "2a", 0.5822, 0, 0.2886], ["O", "2a", 0.5998, 0, 0.7928], ["O", "2a", 0.7218, 0, 0.1462], ["O", "2a", 0.7389, 0, 0.6496], ["O", "2a", 0.8361, 0, 0.0418], ["O", "2a", 0.8483, 0, 0.5433], ["O", "2a", 0.9882, 0, 0.4009], ["O", "2a", 0.9889, 0, 0.8981], ["O", "4b", 0.0969, 0.2873, 0.032], ["O", "4b", 0.1043, 0.2138, 0.5332], ["O", "4b", 0.219, 0.2161, 0.4052], ["O", "4b", 0.2289, 0.2874, 0.9077], ["O", "4b", 0.3515, 0.2162, 0.2842], ["O", "4b", 0.3608, 0.2846, 0.785], ["O", "4b", 0.4665, 0.2127, 0.1562], ["O", "4b", 0.4757, 0.2867, 0.6572]], "relaxed_in": "r²SCAN+U (U = 2.3 eV on Co)", "starting_structure": "a guess, made by putting other elements into another crystal's structure, and relaxing or resizing it with learned potentials"}, "values": {"electron_mass_mₑ": 13, "electron_masses_by_direction_mₑ": {"along b": 8.1, "along a": 10, "normal to the ab plane": "over 50"}, "electron_density_of_states_mass_mₑ": 6.0, "effective_density_of_conduction_states_at_300_K_per_cm3": 3.7e+20, "distance_to_the_next_conduction_band_of_its_spin_eV": 0.01, "hole_mass_mₑ": 17, "hole_masses_by_direction_mₑ": {"along b": 8.1, "along a": 22, "normal to the ab plane": "over 50"}, "hole_density_of_states_mass_mₑ": 6.3, "effective_density_of_valence_states_at_300_K_per_cm3": 3.9e+20, "distance_to_the_next_valence_band_of_its_spin_eV": 0.04}, "ground_state": {"method": "r²SCAN+U", "program": "dft", "energy_above_hull_meV_per_atom": 19, "magnetic_order": "antiferromagnetic"}, "notes_on_the_results": {"notes": ["Electrons: 8.06 mₑ along b, 10.5 along a and 180 normal to the ab plane, with a harmonic mean of 13.3. Their density-of-states mass, with all bands and valleys, is 6.01 mₑ. At the edge's own wavevector, the next band of its spin lies 0.07 eV higher. Among the states within 0.1 eV of the edge, that vertical distance falls to about 0.01 eV.", "Holes: 8.05 mₑ along b, 21.7 along a and 810 normal to the ab plane, with a harmonic mean of 17.5. Their density-of-states mass, with all bands and valleys, is 6.26 mₑ. At the edge's own wavevector, the next band of its spin lies 0.11 eV lower. Among the states within 0.1 eV of the edge, that vertical distance falls to about 0.04 eV.", "The gap of these bands, 0.50 eV, is well under HSE06's, 2.34, but HSE06 can overstate the gaps of such compounds, so either may be the nearer.", "The real crystal may be a metal, without these band edges.", "The remaining notes are on the crystal's structure and ground state.", "The crystal's relaxation began in space group R3m with 56 atoms in the primitive cell, and didn't keep that symmetry.", "The crystal lies 19 meV per atom above another structure of this formula, one built by analogy with a form of Zn₅Co₁₉O₃₂, in space group R3m, which is not calculated here and has a learned potentials' estimate. Such an estimate is often off by about 25 meV per atom. The estimate rests on a structure that a learned potential relaxed, and DFT didn't.", "The crystal has moments on Cu, which has no U, and in our tests on such compounds the gap in r²SCAN+U was typically a third of HSE06's."], "on_the_method": {"known_error": "We have no test on magnets or on bands as narrow as its electrons' and holes', whose masses depend strongly on the functional and the U, and whose real carriers often hop as small polarons."}}, "run_times": {"this_property": ["r²SCAN+U single point with band energies, 10 runs (112 atoms, 48 k-points, spin-polarised): from 5.3 min (bands at 20 k-points) to 30 min (bands at 80 k-points) on 16 vCPUs, summing to 2.8 h.", "BoltzTraP2, band interpolation and Boltzmann transport (112 atoms, 44 bands, 67 irreducible k-points): 9 s on 4 vCPUs (AMD EPYC).", "Together these used 45 vCPU-hours."]}}